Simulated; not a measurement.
{"formula": "K8OI3Br3", "space_group": "R-3m", "property": "band gap", "method": {"name": "HSE06, without phonons or spin–orbit coupling, but for the values that name the coupling", "program": "dft", "known_error": "In our tests on 150 semiconductors to which it gave 1 to 4 eV, HSE06 missed the measured gap by 0.3 eV on average, and was up to about 1 eV too narrow in ionic ones."}, "notes": ["The change that spin–orbit coupling makes to the gap is from HSE06 made self-consistent with it."], "values": {"band_gap_eV": 3.22, "gap_type": "direct", "valence_top_at": "Γ", "conduction_bottom_at": "Γ", "least_direct_gap_eV": 3.22, "band_gap_with_spin_orbit_eV": 3.21, "least_direct_gap_with_spin_orbit_eV": 3.21}, "structure": {"cell": {"a": 9.306, "c": 23.74}, "sites": [["K", "6c", 0, 0, 0.2566], ["K", "18h", 0.1353, 0.8647, 0.0628], ["O", "3a", 0, 0, 0], ["I", "9d", 0.5, 0, 0.5], ["Br", "9e", 0.5, 0, 0]], "relaxed_in": "r²SCAN+rVV10", "starting_structure": "a calculated one from the Alexandria database"}, "ground_state": {"method": "r²SCAN+rVV10", "program": "dft", "energy_above_hull_meV_per_atom": 40, "band_gap_eV": 2.34, "band_gap_with_spin_orbit_eV": 2.34, "magnetic_order": "none"}, "run_times": {"this_property": ["HSE06 single point with band energies (15 atoms, 16 k-points, bands at 2 k-points): 38 s on 16 vCPUs (Intel Xeon).", "HSE06 single point (15 atoms, 9 k-points): 11 s on 16 vCPUs (Intel Xeon).", "HSE06+SOC single point (15 atoms, 9 k-points): 64 s on 16 vCPUs (Intel Xeon).", "Together these used 30 vCPU-minutes."]}}